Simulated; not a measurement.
{"formula": "EuCoOSe", "space_group": "P6_3mc", "property": "magnetic ordering temperature, exchange couplings and magnons", "method": {"name": "r²SCAN+U (U = 5.4 eV on Eu) linear response, with a classical Monte Carlo", "program": "The DFT code and UppASD 6.0.2", "known_error": "For each of ten metals of 3d elements in our tests, it gave too high an ordering temperature, by a factor of up to two, and for SrFeO₃ by four."}, "notes": ["These values belong to the calculated collinear order, which may well not be the real one, and another order would have others.", "In our tests on weakly coupled magnets, this response put near neighbours' couplings up to 4 meV too far in favour of the calculated order, which can be more than europium's whole coupling in a salt.", "The spins are turned slightly, with all the electrons free to relax, and the energy is mapped on E = −Σ J e·e over pairs of unit vectors, so a positive J favours parallel spins.", "The response is on a k-mesh of 243 points, with 92 empty bands and a smearing of 0.05 eV.", "The model leaves out anisotropy, which can hold a collinear order against a small gain.", "The Curie–Weiss temperature is much rougher than an ordering temperature, and can have the wrong sign where couplings compete.", "A coupling's neighbours are the number of such pairs that an atom of its first site has, on average.", "The remaining notes are on the crystal's structure and ground state.", "r²SCAN can make the volume of a compound of divalent Eu 5% too small.", "r²SCAN can give a metal moments that are too large, or that the real one lacks, and can choose the wrong order."], "caution": "Some of these results are doubtful; see the notes after them.", "values": {"curie_temperature_K": null, "mean_field_temperature_K": null, "curie_weiss_temperature_K": -157, "model_keeps_the_order": false, "magnon_bandwidth_meV": null, "mean_spins_with_what_they_induce_μB": {"Eu": 6.88, "Co": 2.89}, "chief_couplings": [{"pair": "Eu–Co", "distance_Å": 3.37, "neighbours": 3, "spins": "opposed", "J_meV": -12.8}, {"pair": "Eu–Co", "distance_Å": 3.79, "neighbours": 3, "spins": "opposed", "J_meV": -5.8}, {"pair": "Eu–Co", "distance_Å": 5.49, "neighbours": 3, "spins": "opposed", "J_meV": 0.9}, {"pair": "Eu–Eu", "distance_Å": 3.96, "neighbours": 6, "spins": "parallel", "J_meV": 0.7}, {"pair": "Co–Co", "distance_Å": 3.96, "neighbours": 6, "spins": "parallel", "J_meV": -6.7}, {"pair": "Co–Co", "distance_Å": 6.78, "neighbours": 12, "spins": "parallel", "J_meV": -0.43}]}, "structure": {"cell": {"a": 3.963, "c": 11.01}, "sites": [["Eu", "2b", "1/3", "2/3", 0], ["Co", "2a", 0, 0, 0.2252], ["O", "2a", 0, 0, 0.0553], ["Se", "2b", "1/3", "2/3", 0.3013]], "relaxed_in": "r²SCAN", "starting_structure": "a calculated one from the Open Quantum Materials Database"}, "ground_state": {"method": "r²SCAN", "program": "dft", "energy_above_hull_meV_per_atom": 0, "magnetic_order": "ferrimagnetic"}, "notes_on_the_results": {"notes": ["In this calculation it is an insulator, with a gap of 0.48 eV. That is judged on a k-mesh, between whose points so narrow a gap may close. The moments on O (0.23 μB) and Se (0.14 μB) count as induced, and not as spins.", "All of one atom's couplings add up to: Eu +59.1, Co +6.96 meV. In such a sum each counts as positive where it favours this order. The model fades them out between 7 and 14 Å, and each sum is of the faded ones, though the chief couplings are given whole. In the model, parallel spins lie 54 meV per spin above this order, with the structure held.", "Cooled in UppASD, the model ends in a spiral or canted state, 1.0 meV per spin below this order. That gain is 5.9% of the cooled state's energy. In that state the Eu–Co pairs at 3.37 Å that are opposed in this order have a mean cosine of −0.76, and the Co–Co pairs at 3.96 Å that are parallel in this order have a mean cosine of +0.37.", "In a classical Monte Carlo (UppASD) the cooled state orders at 69 K, against 151 K in mean field. Since that state isn't the collinear order that was calculated, neither of its temperatures is given as a value. Couplings from small turns may not hold so far from the calculated order, so they suggest only that turning some spins would lower it. In a ferrimagnet the Curie–Weiss temperature describes only the susceptibility far above the transition, and says little about the transition itself.", "The remaining notes are on the crystal's structure and ground state.", "r²SCAN puts europium's filled 4f states too high, which often closes a gap, and then makes its magnetic order unreliable. In that functional the crystal's electrons nearly fill whole bands, so the real one may well be a semiconductor."]}, "run_times": {"this_property": ["r²SCAN+U single point (8 atoms, 147 k-points, spin-polarised, light settings): 57 s on 4 vCPUs (Intel Xeon).", "r²SCAN+U single point with exchange couplings (8 atoms, 243 k-points, spin-polarised): 4.4 min on 16 vCPUs (Intel Xeon).", "UppASD, classical Heisenberg Monte Carlo temperature scan with the model's ground state (4 spins and 606 couplings per cell, supercells of some thousands of spins): 26 s on 16 vCPUs (AMD EPYC).", "Together these used 81 vCPU-minutes."]}}